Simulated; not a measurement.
{"formula": "BaZnPF", "space_group": "P4/nmm", "property": "lattice thermal conductivity", "of": {"temperature_K": 600}, "method": {"name": "the phonons' Boltzmann equation with three-phonon, four-phonon and isotope scattering, and wave-like tunnelling between branches, on forces from r²SCAN", "program": "The DFT code, phono3py 4.13 and FourPhonon 1.3, with our own scripts for the force constants", "known_error": "In our tests near 300 K, some in PBEsol, crystals that were too anharmonic for this method or had imaginary modes came out at 0.3 to 4 times the measured value."}, "notes": ["Wavevectors q are in the reciprocal axes of the conventional cell."], "caution": "Some of these results are doubtful; see the notes after them.", "values": {"conductivity_W_per_m_K": null}, "structure": {"origin_choice": 2, "cell": {"a": 4.141, "c": 9.497}, "sites": [["Ba", "2c", 0.25, 0.25, 0.3312], ["Zn", "2a", 0.75, 0.25, 0], ["P", "2c", 0.25, 0.25, 0.8531], ["F", "2b", 0.75, 0.25, 0.5]], "relaxed_in": "r²SCAN", "starting_structure": "a measured one from the Crystallography Open Database"}, "ground_state": {"method": "r²SCAN", "program": "dft", "energy_above_hull_meV_per_atom": 0, "magnetic_order": "none"}, "notes_on_the_results": {"notes": ["The conductivity isn't settled, since in displacements as large as thermal motion's at 600 K the cubic forces are 31.1% of the harmonic ones, and we trust force constants of the lattice at rest only up to 30%. Its phonons' widths are on average 5.7% of their frequencies. The fitted force constants give no imaginary phonon.", "The solution itself came to 2.33 W/(m K), as a mean over directions. That and the figures below may be far off, and count as no values. In our tests, crystals that were too anharmonic mostly came out at 0.4 to 0.9 times their measured conductivities, but CuI at 4 times. The force constants were fitted to the forces in 90 randomly displaced supercells, with Born charges found by perturbation theory with r²SCAN.", "By direction, the solution came to 2.57 W/(m K) in the plane of a and b, and 1.84 along c.", "The heat capacity is 2.00 MJ/(m³ K). In displacements as large as classical thermal motion's, the cubic forces are 31% of the harmonic ones. The strongest bonds set that figure, which says little of a loosely held atom. Over all the modes, most of which carry little heat, the phonons' widths are on average 5.7% of their frequencies. Four-phonon collisions make 12% of the scattering of those that carry the heat.", "Half of the heat is carried by phonons below 51 cm⁻¹, and nine tenths below 117, in a spectrum that reaches 367 and whose widest gap runs from 161 to 186. Half is carried by free paths of over 15 nm, in modes that hold 1.5% of the heat capacity. Half is carried by phonons that are faster than 2.2 km/s, and half by those that live longer than 6.3 ps. These medians follow whichever modes still carry the heat, so more scattering can raise them.", "By frequency, in steps of 25 cm⁻¹ from zero, the shares of the heat are 17, 31, 24, 13, 5, 2, 0, 0 and 2%, with 4% above 225. By branch, counted from the lowest at each wavevector, the first 6 carry 26, 18, 28, 3, 5 and 4%, and the other 18 together 16%.", "These are the 8 modes with the largest shares of the heat on this mesh of 1,183 wavevectors, each with its number of equivalent wavevectors, its frequency, speed and lifetime, and their joint share: branch 3 at q = (0, 0, 1/7), ×2, 20 cm⁻¹, 4.0 km/s, 83 ps, 4.0%; branch 3 at q = (1/13, 0, 0), ×4, 29 cm⁻¹, 4.6 km/s, 23 ps, 3.9%; branch 1 at q = (1/13, 0, 0), ×4, 14 cm⁻¹, 2.3 km/s, 72 ps, 3.0%; branch 3 at q = (1/13, 0, 1/7), ×8, 36 cm⁻¹, 4.4 km/s, 10 ps, 2.7%; branch 1 at q = (1/13, 0, 1/7), ×8, 19 cm⁻¹, 2.3 km/s, 40 ps, 2.6%; branch 3 at q = (1/13, 1/13, 0), ×4, 38 cm⁻¹, 4.2 km/s, 19 ps, 2.2%; branch 3 at q = (1/13, 1/13, 1/7), ×8, 44 cm⁻¹, 4.0 km/s, 9.9 ps, 1.9%; branch 2 at q = (1/13, 0, 1/7), ×8, 20 cm⁻¹, 2.4 km/s, 22 ps, 1.7%. The modes nearest Γ also stand for the longer waves that the mesh misses, so their shares, and those of the lowest frequencies, depend on the mesh.", "It would be 15% higher without four-phonon scattering, the same with one isotope of each element, and 2% lower by relaxation times, which treat every collision as resisting the flow. Tunnelling between modes gives 9% of it, or 0.21 W/(m K), which is left out of the shares of the heat above. Our own correction for the longest sound waves, which phono3py's mesh samples poorly, gives 10% of the conductivity. In grains of 100 nm, whose walls scatter every phonon, it is 1.84 W/(m K), or 79% as much. Of the heat in those grains, tunnelling aside, half is carried below 61 cm⁻¹ and nine tenths below 138, and the lowest three branches carry 65%. With the bulk crystal's tunnelling, the conductivity within such a grain is 2.11 W/(m K) along a, 2.11 along b and 1.29 along c. Tunnelling isn't calculated again for the mean values without four-phonon scattering, with one isotope of each element and in grains, but is held at 0.21 W/(m K).", "By the fitted force constants, the lowest optical mode at Γ is 72 cm⁻¹, moving the atoms mostly perpendicular to c, with 56% of its kinetic energy on Zn and 32% on Ba; and the lowest mode of the waves that double the cell, at Z, is 44 cm⁻¹, moving the atoms mostly perpendicular to c, with 87% of its kinetic energy on Ba and 11% on F.", "At 600 K its phonons are strongly damped. Heat then also shifts their frequencies, which is left out, and can change the value by a third or more.", "A separate calculation of its harmonic spectrum, by frozen waves, found no imaginary mode at its own wavevectors.", "The remaining notes are on the crystal's structure and ground state.", "At its size, the gap in r²SCAN is typically 20 to 40% too narrow, by our tests, and can be under half the real one."]}, "run_times": {"this_property": ["Drawing of randomly displaced supercells: 2 s on 4 vCPUs (AMD EPYC).", "r²SCAN single point, 84 runs: from 12 s (24 atoms, 12 k-points) to 37 s (32 atoms, 12 k-points) on 4 vCPUs (AMD EPYC), summing to 31 min.", "r²SCAN single point, 10 runs: from 8 s (40 atoms, 12 k-points) to 17 s (40 atoms, 3×3×3 k-mesh) on 16 vCPUs (AMD EPYC), summing to 2.0 min.", "r²SCAN DFPT permittivity and Born charges with their ground state (8 atoms, 256 k-points, further k-points of its own for the field's response): 37 s on 16 vCPUs (AMD EPYC).", "phono3py and FourPhonon, phonon Boltzmann transport with three-phonon scattering and randomly sampled four-phonon processes, after a fit of force constants to given forces (8 atoms, 1,183 three-phonon q-points): 2.1 min on 16 vCPUs (AMD EPYC).", "Together these used 3.3 vCPU-hours."]}}